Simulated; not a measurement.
{"formula": "BaAl2As2", "space_group": "P2_1/c", "property": "vacancy", "of": {"defect": "Ba vacancy", "charge": 0}, "method": {"name": "r²SCAN+rVV10 supercell, relaxed in a fixed cell", "program": "dft", "known_error": "In 25 pure metals the vacancy's energy was 0.3 eV from the measured one on average and up to 1.1 eV off, and five vacancies other than O's in compounds with a gap were 0.2 to 1.1 eV too low; no alloy or metallic compound was checked, and of magnetic compounds only two oxides, whose O vacancies were 0.3 and 0.9 eV too high."}, "notes": ["It is in a supercell of 60 atoms that repeats every 12.5 Å.", "In the compound the chemical potential of Ba is at most its element's, and wherever it is lower, the vacancy costs less by as much.", "This functional tends to spread holes that may really be localised, with a distortion and a deep level, and no starting structure was made to localise a single one.", "Only the neutral defect was calculated, though in a crystal with a gap a charged one may cost less.", "The remaining notes are on the crystal's structure and ground state.", "The gap in r²SCAN+rVV10 is typically 20 to 30% too narrow, by our tests."], "structure": {"cell": {"a": 7.598, "b": 9.882, "c": 7.598, "beta": 115.22}, "sites": [["Ba", "4e", 0.0851, 0.096, 0.2771], ["Al", "4e", 0.4402, 0.7108, 0.8755], ["Al", "4e", 0.4413, 0.0062, 0.7662], ["As", "4e", 0.2315, 0.6827, 0.0545], ["As", "4e", 0.2895, 0.1172, 0.9644]], "relaxed_in": "r²SCAN+rVV10", "starting_structure": "a guess, made by putting other elements into another crystal's structure, and relaxing or resizing it with learned potentials"}, "values": {"formation_energy_with_its_atom_put_in_its_element_eV": 4.64, "the_same_with_no_atom_moved_eV": 4.83, "element_as": "bcc Ba (space group Im-3m)", "change_of_net_moment_muB": 0.0}, "ground_state": {"method": "r²SCAN+rVV10", "program": "dft", "energy_above_hull_meV_per_atom": 13, "magnetic_order": "none"}, "notes_on_the_results": {"notes": ["Relaxing moves the nearest atoms: 6 As by between 0.10 Å inwards and 0.09 Å outwards; 3 Al by 0.02 Å inwards on average.", "The crystal's gap in r²SCAN+rVV10 is 1.27 eV, and the vacancy leaves 2.0 holes in the valence band or near it. Electrons or holes crowd the band of so small a cell, and an estimate of that, 0.08 eV, has been taken off the energy.", "A learned potential (PET-OMat) gave DFT its first guess, and found no other low minimum by pushing the atoms around this vacancy. Four further starting structures for DFT had a new bond between two of the vacancy's anions. Those gave no clearly lower form."]}, "run_times": {"this_property": ["The learned potential PET-OMat, relaxations of a supercell with a vacancy (59 atoms, 1 defect position): 25 s on 16 vCPUs (AMD EPYC).", "r²SCAN+rVV10 relaxation in a fixed cell, 6 runs (4 k-points): from 22 s (60 atoms, 5 steps) to 70 s (59 atoms, 8 steps) on 16 vCPUs, summing to 3.4 min.", "r²SCAN+rVV10 single point, 13 runs: from 9 s (20 atoms, 36 k-points) to 1.8 min (59 atoms, 4 k-points, spin-polarised) on 16 vCPUs, summing to 11 min.", "r²SCAN+rVV10 single point (20 atoms, 12 k-points): 14 s on 4 vCPUs (Intel Xeon).", "Together these used 4.0 vCPU-hours.", "Its runs, timed or not, include those on the perfect crystal, but not any shared ones behind its element's energy."]}}